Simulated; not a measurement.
{"formula": "Cu2MnCl6", "space_group": "P2_1/c", "property": "orbital make-up of the electronic states", "method": {"name": "r²SCAN+U (U = 3 eV on Cu and 1.7 eV on Mn), with Löwdin's projections of the states", "program": "our DFT code", "known_error": "In our tests on eleven compounds of Cr to Ni, VASP's U, which acts on other orbitals than our DFT code's, gave the d states 1 to 9 points more of the valence edge, in one made the lowest empty state another band's, and moved the d states' centre up by up to 0.4 eV and the anion's p down by up to 0.6 in the five where those were compared, while another choice of orbitals often changes a share by 10 to 60% of itself."}, "notes": ["Our DFT code projects the states on free atoms' orbitals, made orthogonal by Löwdin's method, and our own script averages over energy, so counts and shares are approximate.", "A shell's centre is the mean energy of the middle 80% of its filled states, over all its element's atoms, and its marks are the means around their 10% and 90% points. Its count includes its share of the bonds, so a formally empty shell has one too.", "Energies are from the valence-band top, and states are counted down to −12 eV, or −17 for Cl 3p. A shell may have gaps between its marks, so its centre is a mean and needn't be a level. Weight in a distant band can pull a mark far out, and the centre too.", "The U lowers the filled states of the shell that it acts on and raises the empty ones, so these figures depend on its size.", "The shares of the highest filled and the lowest empty state are means over any states that are degenerate with them. Those within 0.3 eV can differ, since a flatter band nearby can outweigh that state.", "The rest of the states lies in shells that aren't named, such as most elements' outer s, or in no orbital, as between the atoms. Most metals' empty p shells aren't projected on, so their neighbours' counts and shares take in part of that weight.", "The remaining notes are on the crystal's structure and ground state.", "In our tests on five chlorides and bromides, the gap in r²SCAN with a U was up to 1.5 eV too narrow.", "r²SCAN+U can choose the wrong magnetic order, or give one to a crystal that really has none.", "Where Cu is beyond divalent, the gap and the moments can be false: r²SCAN with a U gave both to LaCuO₃, whose films are paramagnetic metals (Wang et al., arXiv:2504.07369, 2025)."], "caution": "The crystal's structure or ground state is in some doubt; see the notes after the results.", "values": {"filled_shells": {"Cu 3d": {"electrons_per_atom": 9.4, "centre_eV": -4.06, "lower_mark_eV": -5.5, "upper_mark_eV": -2.3}, "Mn 3d": {"electrons_per_atom": 5.2, "centre_eV": -3.02, "lower_mark_eV": -4.5, "upper_mark_eV": -0.9}, "Cl 3p": {"electrons_per_atom": 5.5, "centre_eV": -2.75, "lower_mark_eV": -5.0, "upper_mark_eV": -1.1}}, "shares_within_0.3_eV_of_the_valence_band_top_percent": {"Cl 3p": 64, "Mn 3d": 33, "Cu 3d": 2, "the rest": 1}, "shares_within_0.3_eV_of_the_conduction_band_bottom_percent": {"Cu 3d": 54, "Cl 3p": 43, "Mn 3d": 1, "the rest": 3}, "shares_of_the_highest_filled_state_percent": {"Cl 3p": 64, "Mn 3d": 31, "Cu 3d": 4, "the rest": 1}, "shares_of_the_lowest_empty_state_percent": {"Cu 3d": 58, "Cl 3p": 38, "the rest": 4}}, "structure": {"cell": {"a": 6.162, "b": 5.711, "c": 11.989, "beta": 113.8}, "sites": [["Cu", "4e", 0.3417, 0.0139, 0.8317], ["Mn", "2a", 0, 0, 0], ["Cl", "4e", 0.047, 0.243, 0.8433], ["Cl", "4e", 0.3158, 0.7659, -0.0208], ["Cl", "4e", 0.362, 0.2335, 0.1795]], "relaxed_in": "r²SCAN+U (U = 3 eV on Cu and 1.7 eV on Mn)", "starting_structure": "a calculated one from the Alexandria database"}, "ground_state": {"method": "r²SCAN+U", "program": "our DFT code", "energy_above_hull_meV_per_atom": 71, "magnetic_order": "antiferromagnetic"}, "notes_on_the_results": {"notes": ["The remaining notes are on the crystal's structure and ground state.", "The crystal's relaxation moved far from the starting structure.", "The electrons with a U may settle in several states, and this is the lowest that a search found in this cell."]}, "run_times": {"this_property": ["Our DFT code, r²SCAN+U single point with density of states (18 atoms, 75 k-points, 450-point k-mesh for the density of states, spin-polarised): 2.5 min on 16 vCPUs (Intel Xeon)."]}}